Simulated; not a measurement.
{"formula": "ScIr3B", "space_group": "Pm-3m", "property": "electron–phonon coupling and superconductivity", "method": {"name": "Harmonic phonons and their coupling to the electrons by linear response in PBEsol, with spin–orbit coupling, and then the isotropic Eliashberg equations, with an assumed μ* of 0.13, the conventional value (arXiv:cond-mat/9604124), which we take at the phonons' root mean square energy", "program": "dft", "known_error": "In our tests on 11 heavy superconductors it gave 0.4 to 3.4 times the measured transition temperatures, and typically 0.8 times."}, "notes": ["The mesh of phonons stands for a supercell 12 Å wide. The electrons' smearing of 0.4 eV, with which the phonons were calculated, can hide a weak charge-density wave. For the sums over the Fermi surface, the phonons and their coupling were interpolated onto a much denser mesh.", "A transition temperature of zero means that none was found down to 0.1 K.", "Our own script gets the gap at 0 K, which is Δ and not 2Δ, from the isotropic transition by Mitrović's fit, the coherence length from that gap, and the penetration depth from λ and the plasma energy, as means over directions for a crystal without defects.", "It's in PBEsol since we don't run r²SCAN's linear response with spin–orbit coupling."], "caution": "Some of these results are doubtful; see the notes after them.", "values": {"electron_phonon_coupling_lambda": 0.37, "lambda_by_the_element_that_moves": {"Sc": 0.01, "Ir": 0.35, "B": 0.01}, "three_lowest_branches_share_of_lambda_percent": 43, "most_strongly_coupled_share_of_the_zone_that_gives_half_of_lambda_percent": 42, "superconducting_temperature_K": 0.15, "superconducting_temperature_at_other_mu_star_K": {"0.10": 0.39, "0.16": 0}, "superconducting_temperature_anisotropic_K": 0.19, "superconducting_temperature_by_mcmillans_formula_K": 0.15, "superconducting_temperature_by_allen_and_dynes_formula_K": 0.15, "superconducting_gap_meV": 0.023, "london_penetration_depth_nm": 57, "coherence_length_nm": 3000, "sommerfeld_coefficient_with_phonon_enhancement_mJ_per_K2_per_mol_of_formula_units": 7.0, "states_of_both_spins_at_fermi_level_per_eV_per_atom": 0.44, "plasma_energy_eV": 4.0, "root_mean_square_fermi_speed_1e6_m_per_s": 0.44, "coupling_weighted_logarithmic_mean_phonon_energy_meV": 13, "coupling_weighted_root_mean_square_phonon_energy_meV": 19, "lambda_times_mean_square_phonon_energy_meV2": 130, "phonon_energy_below_which_half_of_lambda_lies_meV": 12, "highest_phonon_energy_meV": 97}, "structure": {"cell": {"a": 4.117}, "sites": [["Sc", "1a", 0, 0, 0], ["Ir", "3c", 0, 0.5, 0.5], ["B", "1b", 0.5, 0.5, 0.5]], "relaxed_in": "r²SCAN", "starting_structure": "a calculated one from the Materials Project"}, "ground_state": {"method": "r²SCAN", "program": "dft", "energy_above_hull_meV_per_atom": 92, "magnetic_order": "none"}, "notes_on_the_results": {"notes": ["The values aren't for the structure given, but for the one to which it relaxes again in PBEsol without spin–orbit coupling, where its volume is 1.2% smaller.", "The anisotropic transition temperature is from equations that let the gap vary over the Fermi surface, and follow the density of states away from the Fermi level. At a quarter of that temperature, the middle 90% of the states at the Fermi level have gaps of 0.020 to 0.036 meV, a spread of 57% of their mean. With a transition under 1 K, that spread is unsure, and isn't among the values.", "With an eighth of the points on the mesh for the Fermi surface, λ comes out within 1%, and the transition within 0.1 K. The full mesh's density of states is within 3% of the converged one. The phonons' own mesh wasn't refined. The phonons were calculated directly at none of the wavevectors that would double the primitive cell, so an instability there could be missed."]}, "run_times": {"this_property": ["PBEsol single point, 2 runs (5 atoms): 5 s (128 k-points) and 5 s (1,372 k-points) on 4 vCPUs.", "PBEsol relaxation (5 atoms, 9×9×9 k-mesh, 5 steps): 12 s on 4 vCPUs (Intel Xeon).", "PBEsol+SOC DFPT electron–phonon coupling with its ground state, Boltzmann resistivity and Eliashberg equations (5 atoms, 9×9×9 k-mesh, 3×3×3 q-mesh, 24×24×24 fine k- and q-mesh): 12 min on 60 vCPUs (Intel Xeon).", "Together these used 12 vCPU-hours."]}}